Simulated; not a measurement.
{"material": "amorphous SiO₂/largely crystalline HfO₂ with an oxide layer of 75% Dy and 25% B", "family": "dipole layers between amorphous silica and largely crystalline hafnia", "design": {"dopant": "Dy", "codopant": "B", "share": 25}, "added_cations_1e14_per_cm2": {"B": 1.81, "Dy": 5.44}, "method": "Learned potentials made this structure. NEP89 quenched the two films, and PET-MAD relaxed them, and then, with every mass set to 25 u, melted the middle of the stack at 5000 K, held it at 3200 K for 4.5 ps, cooled it to 1400 K in 9 ps and then to 100 K, and relaxed it. r²SCAN in our DFT code at 500 eV (PAW, Γ point, dipole correction) then relaxed it for up to 12 steps, towards 0.12 eV/Å. Atoms tagged 0 stayed where the potentials put them, and those tagged 2 moved as one body. The undoped stacks' and crystalline oxides' values were calculated beforehand in our DFT code, with the same PAW files. A threshold shift is the vacuum step of a blank, which is the same stack with a layer of HfO₂, less this stack's. The learned potential is poor for open 4f shells, so it melted Y in place of Dy, and only the DFT relaxation tells the two apart. There Dy is trivalent, with its 4f electrons held in the core, so their levels are left out of the gap.", "check_against_measurements": "This method missed its check: for six elements, differences between mean shifts were 0.32 V off, where 0.25 was allowed and predicting no change gives 0.44. That supports a large change's direction, and not its size. The other quantities are unchecked. No measured shift was compared for B. Measured with Dy alone, in other stacks: about −0.25 V from a 1 nm cap, of which an unknown share reached the interface (Van Elshocht et al., Journal of Vacuum Science and Technology B 27, 209, 2009).", "limits": "There is no silicon channel, gate metal or fixed charge, and the layer was put at the interface by hand. The potentials have no explicit long-range electrostatics. PET-MAD's energies favour large dipoles more than r²SCAN's do, so it probably exaggerates differences between layers. The slab's free faces can set its gap. The melt's height is fixed by an assumed volume for each oxide, which the added thickness mostly repeats.", "note": "This is one small glass. Its step scatters from glass to glass by 0.6 to 1.2 V, depending on the layer, so only the mean of many is a prediction. A state's shares are as our DFT code divides it among the atoms, and another division would give other shares.", "caution": "Some of these results are doubtful; see the notes after them.", "zero_of_the_shifts": "The blank only adds HfO₂ to HfO₂, which should shift nothing, yet its vacuum step lies 0.26 ± 0.05 V from that of the stack with no layer, for an unknown cause. So the zero of these shifts is unsure by about that much, and those from the blank were mostly more negative than the measured ones. This layer's mean shift is negative from the blank and positive from the stack with no layer, so the calculation doesn't show which way it moves a threshold.", "threshold_shift_of_all_cells_V": {"mean": -0.259, "standard_error": 0.069, "cells": 128, "mean_from_the_stack_with_no_layer": 0.006}, "r2SCAN": {"vacuum_step_hafnia_less_silica_eV": -1.935, "slab_gap_eV": 4.354, "highest_filled_state_shares": {"O": 0.94, "Si": 0.03, "Hf": 0.0, "Dy": 0.03, "B": 0.0}, "lowest_empty_state_shares": {"O": 0.5, "Si": 0.01, "Hf": 0.43, "Dy": 0.06, "B": 0.0}, "threshold_shift_V": -0.064, "largest_force_left_eV_per_angstrom": 0.518, "dopants": {"B": {"effective_coordination_number": 2.9, "oxygen_bond_angstrom": 1.366, "share_of_its_oxygens_on_Si": 0.5, "share_of_its_oxygens_on_Hf": 0.17}, "Dy": {"effective_coordination_number": 5.44, "oxygen_bond_angstrom": 2.271, "share_of_its_oxygens_on_Si": 0.44, "share_of_its_oxygens_on_Hf": 0.6}}, "Si_O_Si_bridges": 41, "oxygens_on_one_Si": 14, "O_O_bonds": 0}, "HSE06_on_that_structure": {"vacuum_step_hafnia_less_silica_eV": -2.064, "slab_gap_eV": 5.42}, "structure_from_the_learned_potentials": {"cell_angstrom": [10.5, 10.5, 29.0], "elements": "O O O O Si O O Si O O O Si O O Si O O Si O O O O O O O O O O Si O Si O Si O O Si O Si O O O O Si O Si O O Si O O Si Si Si O O Si O O O O O Si Si O Si Si O Si Si Si O O O O O O O O O O O Hf Hf O Hf Hf O O O O O O O O O O O O O Hf O Hf O Hf O O O Hf O O O O Hf O O O O O Hf O Hf O Hf Hf Hf Hf Hf Hf Hf Hf O O O Hf Hf O O Hf O O O Hf O Hf O O Dy O O O O Dy O O B O Dy O B Dy O Dy Dy O", "tags": "10111101010011110011001101001001100010001001010101010111000000010100100111211111222121211122212122222212121112221111221211211111212212222222111211111111111111111111", "positions_angstrom": [[1.14, 1.744, 10.014], [8.316, 8.392, 5.414], [6.668, 9.844, 15.995], [1.008, 9.949, 15.12], [1.412, 2.348, 11.517], [8.784, 4.924, 12.123], [6.318, 6.711, 5.235], [3.81, 4.507, 11.129], [1.421, 1.264, 5.489], [3.691, 9.856, 10.17], [6.534, 1.057, 5.914], [5.37, 5.598, 5.927], [1.911, 8.236, 11.326], [4.101, 5.089, 9.614], [7.449, 8.855, 11.095], [2.421, 3.617, 11.244], [9.181, 1.003, 5.555], [1.27, 0.757, 8.786], [7.667, 9.848, 12.309], [10.37, 2.768, 12.027], [0.269, 9.429, 5.69], [5.67, 9.144, 5.722], [8.518, 9.016, 9.884], [3.159, 7.513, 8.993], [2.613, 5.385, 7.53], [7.711, 7.332, 11.674], [7.86, 4.992, 8.091], [8.038, 2.604, 7.272], [5.796, 5.564, 16.742], [3.978, 0.631, 5.69], [2.709, 4.539, 6.146], [9.346, 6.24, 9.927], [2.521, 8.746, 9.862], [3.137, 3.019, 6.443], [5.168, 0.045, 7.987], [8.206, 8.943, 8.314], [1.332, 9.667, 9.263], [0.126, 0.5, 6.073], [1.202, 4.577, 5.554], [2.591, 0.856, 7.859], [3.758, 5.749, 12.135], [9.595, 8.329, 7.736], [6.825, 8.054, 5.997], [4.325, 8.523, 13.951], [2.78, 1.459, 6.358], [5.102, 3.537, 11.461], [8.992, 4.563, 5.752], [9.036, 6.415, 11.5], [10.44, 6.802, 5.761], [5.667, 1.222, 10.296], [10.389, 5.257, 6.234], [1.968, 4.031, 15.398], [3.793, 6.082, 8.371], [2.04, 1.253, 12.523], [9.208, 3.626, 9.874], [5.946, 2.166, 11.601], [3.939, 5.173, 5.258], [8.042, 10.459, 7.749], [7.034, 8.044, 7.626], [0.086, 0.824, 7.685], [4.993, 6.322, 7.328], [9.786, 8.22, 6.12], [7.77, 4.099, 6.742], [6.073, 9.113, 10.238], [9.235, 4.966, 8.961], [5.16, 10.324, 9.625], [6.305, 4.276, 6.083], [5.329, 0.082, 6.364], [8.976, 3.422, 11.474], [7.97, 1.132, 6.637], [10.423, 5.112, 7.869], [2.896, 3.493, 16.661], [8.951, 0.691, 15.539], [7.224, 3.742, 19.621], [5.788, 7.153, 23.71], [0.901, 7.282, 18.103], [4.75, 3.671, 20.083], [10.028, 3.62, 20.013], [4.596, 0.215, 20.137], [7.046, 10.421, 19.192], [8.55, 1.902, 21.948], [1.83, 8.898, 23.337], [4.417, 0.15, 22.237], [6.6, 2.265, 15.002], [9.664, 3.652, 22.237], [6.124, 5.52, 19.652], [5.829, 5.396, 21.754], [2.934, 7.944, 16.259], [9.99, 0.161, 20.099], [5.399, 6.852, 15.885], [8.23, 7.148, 23.763], [2.978, 0.149, 23.761], [3.302, 5.4, 21.949], [1.423, 0.669, 17.749], [0.537, 7.151, 23.709], [9.588, 9.403, 17.675], [5.788, 3.649, 23.712], [0.58, 8.898, 21.752], [2.978, 3.649, 23.765], [1.83, 5.399, 23.337], [8.229, 0.149, 23.761], [7.082, 8.898, 23.338], [4.598, 9.129, 18.013], [1.831, 1.897, 23.337], [9.871, 7.193, 20.14], [0.579, 5.4, 21.751], [2.188, 9.199, 19.323], [0.176, 8.863, 19.333], [4.559, 7.133, 20.097], [3.301, 1.901, 21.948], [8.552, 8.899, 21.948], [8.55, 5.4, 21.947], [8.03, 0.177, 17.326], [2.345, 2.154, 19.472], [8.163, 3.798, 15.925], [7.054, 7.281, 19.592], [8.229, 3.651, 23.764], [5.828, 1.891, 21.755], [3.258, 0.27, 18.559], [0.578, 1.89, 21.753], [3.375, 3.636, 18.59], [2.234, 5.193, 19.148], [7.081, 1.898, 23.339], [5.888, 8.841, 19.694], [4.777, 8.964, 15.819], [0.296, 5.54, 19.424], [0.379, 1.831, 19.506], [8.471, 3.706, 17.906], [4.416, 3.65, 22.241], [6.057, 1.909, 19.503], [2.978, 7.149, 23.762], [5.829, 8.897, 21.754], [4.563, 1.875, 18.103], [9.667, 0.15, 22.236], [7.081, 5.399, 23.339], [3.301, 8.899, 21.947], [0.538, 3.651, 23.707], [4.416, 7.151, 22.238], [5.788, 0.15, 23.71], [0.537, 0.15, 23.709], [9.956, 4.979, 17.788], [0.347, 1.086, 16.08], [3.133, 4.008, 14.237], [9.667, 7.15, 22.235], [9.718, 1.951, 17.799], [4.674, 5.394, 17.977], [3.092, 7.264, 18.404], [7.18, 1.986, 17.799], [1.625, 7.737, 13.581], [3.84, 0.26, 15.386], [0.901, 2.806, 15.26], [2.599, 9.935, 13.572], [5.773, 4.246, 15.75], [10.36, 7.12, 12.146], [6.948, 3.43, 15.557], [7.097, 5.44, 17.689], [7.332, 0.437, 14.041], [1.558, 5.601, 15.444], [1.108, 7.647, 12.299], [3.468, 6.394, 14.085], [7.602, 2.525, 11.779], [0.856, 7.763, 15.902], [4.418, 2.337, 14.857], [5.461, 1.393, 12.954]]}, "structure_after_r2SCAN": {"cell_angstrom": [10.5, 10.5, 29.0], "elements": "O O O O Si O O Si O O O Si O O Si O O Si O O O O O O O O O O Si O Si O Si O O Si O Si O O O O Si O Si O O Si O O Si Si Si O O Si O O O O O Si Si O Si Si O Si Si Si O O O O O O O O O O O Hf Hf O Hf Hf O O O O O O O O O O O O O Hf O Hf O Hf O O O Hf O O O O Hf O O O O O Hf O Hf O Hf Hf Hf Hf Hf Hf Hf Hf O O O Hf Hf O O Hf O O O Hf O Hf O O Dy O O O O Dy O O B O Dy O B Dy O Dy Dy O", "tags": "10111101010011110011001101001001100010001001010101010111000000010100100111211111222121211122212122222212121112221111221211211111212212222222111211111111111111111111", "positions_angstrom": [[1.118, 1.823, 9.948], [8.316, 8.392, 5.414], [7.013, 10.384, 15.613], [1.319, 10.27, 14.965], [1.367, 2.482, 11.423], [8.746, 4.927, 12.124], [6.318, 6.711, 5.235], [3.769, 4.602, 11.088], [1.421, 1.264, 5.489], [3.658, 9.793, 10.182], [6.534, 1.057, 5.914], [5.37, 5.598, 5.927], [1.729, 7.895, 10.949], [4.121, 5.062, 9.559], [7.45, 8.858, 11.099], [2.322, 3.798, 11.198], [9.181, 1.003, 5.555], [1.27, 0.757, 8.786], [7.726, 9.892, 12.265], [10.309, 2.773, 11.992], [0.269, 9.429, 5.69], [5.67, 9.144, 5.722], [8.507, 8.996, 9.881], [3.216, 7.555, 8.857], [2.613, 5.385, 7.53], [7.739, 7.346, 11.702], [7.86, 4.992, 8.091], [8.038, 2.604, 7.272], [6.224, 6.077, 16.337], [3.978, 0.631, 5.69], [2.709, 4.539, 6.146], [9.385, 6.216, 9.97], [2.497, 8.694, 9.765], [3.137, 3.019, 6.443], [5.168, 0.045, 7.987], [8.206, 8.943, 8.314], [1.322, 9.691, 9.263], [0.126, 0.5, 6.073], [1.202, 4.577, 5.554], [2.591, 0.856, 7.859], [3.77, 5.962, 11.92], [9.595, 8.329, 7.736], [6.825, 8.054, 5.997], [4.632, 8.987, 13.637], [2.78, 1.459, 6.358], [5.026, 3.594, 11.442], [8.992, 4.563, 5.752], [9.072, 6.43, 11.54], [10.44, 6.802, 5.761], [5.54, 1.216, 10.344], [10.389, 5.257, 6.234], [2.365, 4.374, 14.977], [3.793, 6.082, 8.371], [2.062, 1.417, 12.384], [9.178, 3.619, 9.849], [5.832, 2.216, 11.596], [3.939, 5.173, 5.258], [8.042, 10.459, 7.749], [7.034, 8.044, 7.626], [0.086, 0.824, 7.685], [4.993, 6.322, 7.328], [9.786, 8.22, 6.12], [7.77, 4.099, 6.742], [6.064, 9.122, 10.256], [9.235, 4.966, 8.961], [5.12, 10.3, 9.626], [6.305, 4.276, 6.083], [5.329, 0.082, 6.364], [8.93, 3.451, 11.435], [7.97, 1.132, 6.637], [10.423, 5.112, 7.869], [3.128, 3.936, 16.375], [9.314, 1.201, 15.164], [7.653, 4.331, 19.164], [6.237, 7.779, 23.258], [1.321, 7.852, 17.73], [5.189, 4.254, 19.649], [10.462, 4.241, 19.548], [5.018, 0.84, 19.605], [7.457, 11.015, 18.787], [9.0, 2.528, 21.496], [2.28, 9.525, 22.884], [4.866, 0.776, 21.785], [7.061, 2.824, 14.55], [10.114, 4.278, 21.785], [6.567, 6.118, 19.217], [6.278, 6.022, 21.302], [3.316, 8.256, 15.831], [10.432, 0.784, 19.669], [5.854, 7.331, 15.423], [8.679, 7.774, 23.31], [3.427, 0.776, 23.309], [3.751, 6.026, 21.496], [1.744, 1.195, 17.441], [0.986, 7.778, 23.256], [9.94, 9.992, 17.31], [6.237, 4.275, 23.26], [1.029, 9.524, 21.299], [3.428, 4.275, 23.312], [2.279, 6.025, 22.884], [8.678, 0.775, 23.308], [7.532, 9.524, 22.885], [5.055, 9.544, 17.595], [2.28, 2.523, 22.884], [10.311, 7.841, 19.707], [1.028, 6.026, 21.298], [2.676, 9.766, 18.82], [0.65, 9.503, 18.901], [5.01, 7.705, 19.675], [3.75, 2.527, 21.496], [9.002, 9.525, 21.495], [8.999, 6.027, 21.494], [8.377, 0.698, 16.921], [2.816, 2.693, 19.027], [8.6, 4.405, 15.482], [7.492, 7.877, 19.157], [8.678, 4.277, 23.312], [6.278, 2.518, 21.302], [3.693, 0.809, 17.922], [1.027, 2.517, 21.3], [3.757, 4.228, 18.226], [2.635, 5.776, 18.746], [7.53, 2.524, 22.886], [6.306, 9.416, 19.26], [5.212, 9.355, 15.478], [0.695, 6.167, 18.99], [0.84, 2.434, 19.068], [8.923, 4.301, 17.466], [4.865, 4.277, 21.788], [6.468, 2.492, 19.037], [3.428, 7.775, 23.31], [6.278, 9.523, 21.302], [5.015, 2.513, 17.534], [10.116, 0.776, 21.783], [7.53, 6.025, 22.886], [3.75, 9.526, 21.495], [0.987, 4.278, 23.254], [4.866, 7.778, 21.785], [6.238, 0.777, 23.258], [0.986, 0.776, 23.256], [10.333, 5.67, 17.332], [0.688, 1.528, 15.743], [3.67, 4.262, 14.003], [10.116, 7.776, 21.783], [10.189, 2.61, 17.357], [5.086, 5.958, 17.548], [3.505, 7.815, 18.012], [7.628, 2.554, 17.357], [1.841, 8.122, 13.273], [4.115, 0.65, 15.603], [1.312, 3.155, 14.79], [2.87, 10.292, 13.468], [6.188, 4.72, 15.428], [10.382, 7.105, 12.288], [7.4, 3.983, 15.114], [7.533, 6.051, 17.265], [7.743, 0.926, 13.658], [1.948, 5.944, 14.945], [1.134, 7.693, 12.146], [3.82, 6.803, 13.824], [7.555, 2.518, 11.71], [1.162, 8.055, 15.554], [4.914, 2.747, 15.006], [5.495, 1.506, 13.034]]}, "notes_on_the_results": {"known_limit": "Where our DFT code holds a lanthanide's 4f shell in the core, it uses pslibrary's PAW files with an added f projector. That projector was set by agreement with VASP, so a repeat in VASP isn't wholly independent. "}, "run_times": ["melt and quench of 2 cells with the learned potential PET-MAD, 64 runs (164 atoms): 3,274 to 5,510 s each on 4 vCPUs (AMD EPYC).", "r²SCAN relaxation in our DFT code, 128 runs (164 atoms): 138 to 979 s each on 16 vCPUs (AMD EPYC, Intel Xeon).", "HSE06 single point in our DFT code, 4 runs (164 atoms): 504 to 807 s each on 16 vCPUs (AMD EPYC)."]}